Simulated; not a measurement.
{"formula": "Ta4NbSn2", "space_group": "R-3m", "property": "orbital make-up of the electronic states", "method": {"name": "r²SCAN, with Löwdin's projections of the states", "program": "our DFT code", "known_error": "In our tests on 61 crystals, our DFT code and VASP agreed within 0.05 eV on a centre and 1 point on a share nine times in ten, but another choice of orbitals often changes a share by 10 to 60% of itself, and typically moves a centre by 0.1 eV, or by 0.3 for an early metal's d and 0.7 for a metal's p."}, "notes": ["Our DFT code projects the states on free atoms' orbitals, made orthogonal by Löwdin's method, and our own script averages over energy, so counts and shares are approximate.", "A shell's centre is the mean energy of the middle 80% of its filled states, over all its element's atoms, and its marks are the means around their 10% and 90% points. Its count includes its share of the bonds, so a formally empty shell has one too.", "Energies are from the Fermi level, and states are counted down to −17 eV. A shell may have gaps between its marks, so its centre is a mean and needn't be a level. Weight in a distant band can pull a mark far out, and the centre too.", "Densities of states are of both spins, and are converged to about 5%, except beside narrow peaks and in dips. Those at the Fermi level are averaged over about 0.1 eV, so beside a steep edge they take in its tail.", "The rest of the states lies in shells that aren't named, such as most elements' outer s, or in no orbital, as between the atoms. Most metals' empty p shells aren't projected on, so their neighbours' counts and shares take in part of that weight.", "These states are calculated without spin–orbit coupling, which would split Sn 5p and Ta 5d."], "structure": {"cell": {"a": 4.769, "c": 20.075}, "sites": [["Ta", "6c", 0, 0, 0.1352], ["Ta", "6c", 0, 0, 0.4301], ["Nb", "3a", 0, 0, 0], ["Sn", "6c", 0, 0, 0.2782]], "relaxed_in": "r²SCAN", "starting_structure": "a calculated one from the Alexandria database"}, "values": {"filled_shells": {"Ta 5d": {"electrons_per_atom": 4.1, "centre_eV": -2.17, "lower_mark_eV": -4.8, "upper_mark_eV": -0.6}, "Nb 4d": {"electrons_per_atom": 4.5, "centre_eV": -2.26, "lower_mark_eV": -5.5, "upper_mark_eV": -0.5}, "Sn 5s": {"electrons_per_atom": 1.2, "centre_eV": -8.69, "lower_mark_eV": -10.1, "upper_mark_eV": -4.7}, "Sn 5p": {"electrons_per_atom": 2.9, "centre_eV": -3.77, "lower_mark_eV": -6.3, "upper_mark_eV": -1.5}}, "states_at_the_fermi_level_per_eV_per_atom": 0.65, "mean_states_per_eV_per_atom_in_ranges_from_the_fermi_level": {"−1.5 to 0 eV": 0.8, "−0.3 to 0 eV": 0.61, "0 to 0.3 eV": 0.73, "0 to 1.5 eV": 0.7}, "shares_at_the_fermi_level_percent": {"Ta 5d": 62, "Nb 4d": 23, "Sn 5p": 5, "Sn 5s": 1, "the rest": 9}, "states_at_the_fermi_level_per_eV_per_atom_of_its_element": {"Ta 5d": 0.7, "Nb 4d": 1.05, "Sn 5s": 0.023, "Sn 5p": 0.11}}, "ground_state": {"method": "r²SCAN", "program": "our DFT code", "energy_above_hull_meV_per_atom": 87, "magnetic_order": "none"}, "notes_on_the_results": {"notes": ["Within 1.5 eV of the Fermi level the density of states, per eV and atom and averaged over about 0.1 eV, is highest (1.41) at −1.15 eV. It stays above half of that from −2.93 to −0.88 eV, which reaches beyond those 1.5 eV. Within 1.5 eV of the Fermi level it is lowest (0.38) at −0.40 eV."]}, "run_times": {"this_property": ["Our DFT code, r²SCAN single point with density of states (7 atoms, 9×9×9 k-mesh, 16×16×16 k-mesh for the density of states): 22 s on 16 vCPUs (AMD EPYC)."]}}